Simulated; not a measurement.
{"material": "P4₂/nmc ZrO₂(001) on P4/mmm TiAl(110)", "what": "A dielectric film's permittivity, and the inverse capacitance of its ideal interface, calculated in r²SCAN+rVV10", "check_against_measurements": "The interface capacitance from this method failed its check against measurements, so it is only an ideal, abrupt interface's and shouldn't be taken for a real device's. On six measured capacitors it did worse than guessing, being about 60 m²/F too low for two of amorphous Al₂O₃, for which sapphire stood in, and from 7 too low to 9 too high for the others. The permittivities were far better than guessing, but also missed the bars that were set beforehand: the static one through a few crystals with soft modes, and the electronic one narrowly.", "cell": {"method": "Both lattices are from r²SCAN+rVV10 in VASP, and the electrode is strained to fit the film. This is the pair's smallest fit, whose faces needn't be those that would grow. The learned potential PET-MAD, with D3's dispersion, relaxed 32 placings and chose the endings and how the two lie. r²SCAN+rVV10 in our DFT code then relaxed the stack to 0.01 eV/Å, within any symmetry that it nearly had, and with the electrode's last 3 Å held where that potential left it. The DFT runs have no spin. It wasn't searched for unstable modes, and nothing tests whether the two would react.", "film": {"bulk_lattice_lengths_A": [3.596, 3.596, 5.201], "atoms": 135, "thickness_between_outer_atoms_A": 23.0, "plane_at_the_interface_before_relaxing": "5 O"}, "electrode": {"bulk_lattice_lengths_A": [2.806, 2.806, 4.061], "atoms": 40, "thickness_between_outer_atoms_A": 8.2, "plane_at_the_interface_before_relaxing": "4 Ti and 4 Al", "strain_in_the_plane": "+1.3% and −1.0%"}, "shortest_distance_across": "1.88 Å, from the electrode's Ti to the film's O"}, "definitions": "The permittivity is along the film's normal. For a film of thickness t, 1/C per area is t/(ε ε₀) plus this one interface's inverse capacitance, and a capacitor's other interface adds its own. t counts from where the film would begin if all its atoms had the density of its middle, and each Å by which that plane is moved into the film adds 11.29/ε m²/F. A negative value only means that the film acts thinner than t. The added oxide thickness is the same quantity in Å of SiO₂. The electrode's imperfect screening is included. A small part of that, the Fermi level's rise within its bands, was worked out from its levels outside the program. Here t counts from 1.03 Å above the electrode's highest atom. Our DFT code's own output counts t from the input's dielectric_boundary, midway between the two sides, and lacks that small part, so it prints another value.", "with_relaxed_ions": {"method": "r²SCAN+rVV10, on 3×3 k-points with 0.15 eV of Gaussian smearing. A charged sheet over the film draws in 3×10¹² holes per cm², and the values come from a straight line through the potential's change in the film. The ions relax in its field, at 0 K, with the film free along its normal and in shear but clamped in its plane. Constant forces cancel those that the first relaxation left. Electrons were tried first, with frozen ions, and gave no value.", "program": "Our DFT code (PAW, 500 eV)", "known_error": "The permittivity was a median of 4% from measurements at room temperature, on 39 crystals, but four of the five measured above 30 came out 18 to 110% too high. The inverse capacitance failed its check, and in trials on about 40 stacks a thicker film, a tighter relaxation or an electrode's finer k-mesh moved it by up to 0.8 m²/F, but for one that then fell into another structure.", "warnings": ["Some of these results are doubtful; see the notes after them."], "errors_from_the_lines_bend_and_any_leak_alone": {"permittivity": 0.6, "inverse_capacitance_m2_per_F": 0.2}, "static_permittivity": 17.9, "inverse_interface_capacitance_m2_per_F": -0.5, "added_oxide_thickness_A": -0.2, "notes_on_the_results": {"warnings": ["The gate stack's results may be inaccurate because the permittivity varies by 3.1% near the middle of the film. Use a thicker film of one material."]}}, "with_frozen_ions": {"method": "r²SCAN+rVV10, on 3×3 k-points with 0.15 eV of Gaussian smearing. A charged sheet over the film draws in 3×10¹² holes per cm², and the values come from a straight line through the potential's change in the film. The ions are frozen. Electrons were tried first, with frozen ions, and gave no value.", "program": "Our DFT code (PAW, 500 eV)", "known_error": "The permittivity was 5% too high on average, against 36 measured crystals. This inverse capacitance wasn't compared with measurements. A k-mesh twice as fine moved it by up to 0.3 m²/F on ten electrodes. VASP repeated it within 0.5 on five of the six stacks that had a value in both codes.", "errors_from_the_lines_bend_and_any_leak_alone": {"permittivity": 0.04, "inverse_capacitance_m2_per_F": 0.2}, "electronic_permittivity": 4.72, "inverse_interface_capacitance_m2_per_F": -2.7, "added_oxide_thickness_A": -0.9}, "bulk_crystal": {"method": "The dielectric response of the film's bulk crystal in r²SCAN+rVV10, along the film's normal, at 0 K and in a fixed cell", "program": "our DFT code", "known_error": "Against measurements, the electronic value was 5% too high on average (41 crystals). The static one was a median of 5% off (43), but up to 60% too high where a mode is soft, and over three times too high in rutile.", "warnings": ["Some of these results are doubtful; see the notes after them."], "pressure_at_this_lattice_GPa": -0.3, "static_permittivity": 18.1, "electronic_permittivity": 4.73, "notes_on_the_results": {"warnings": ["The static dielectric tensor may be off by 0.1% because a polar mode is soft. Rerun with .accuracy('high') and without any SCF tolerance, then compare the two tensors."]}}, "structure": {"about": "As relaxed above. The first 135 atoms are the film's.", "cell_in_the_plane_A": [[3.596, 7.192], [-7.192, 3.596]], "symbols": "O Zr O O Zr O O Zr O O Zr O O Zr O O Zr O O Zr O O Zr O O Zr O O Zr O O Zr O O Zr O O Zr O O Zr O O Zr O O Zr O O Zr O O Zr O O Zr O O Zr O O Zr O O Zr O O Zr O O Zr O O Zr O O Zr O O Zr O O Zr O O Zr O O Zr O O Zr O O Zr O O Zr O O Zr O O Zr O O Zr O O Zr O O Zr O O Zr O O Zr O O Zr O O Zr O O Zr O O Zr O O Zr O Ti Al Ti Al Ti Al Ti Al Ti Al Ti Al Ti Al Ti Al Ti Al Ti Al Ti Al Ti Al Ti Al Ti Al Ti Al Ti Al Ti Al Ti Al Ti Al Ti Al", "positions_A": "-1.77 3.66 38.32; -1.77 5.46 37.38; -3.57 5.46 36.44; -1.77 3.66 35.71; -3.57 3.66 34.73; -3.57 5.46 33.74; -1.77 3.66 33.12; -1.77 5.46 32.11; -3.57 5.46 31.09; -1.77 3.66 30.53; -3.57 3.66 29.51; -3.57 5.46 28.47; -1.77 3.66 27.94; -1.77 5.45 26.90; -3.57 5.45 25.86; -1.77 3.66 25.35; -3.57 3.66 24.31; -3.57 5.46 23.25; -1.77 3.66 22.77; -1.76 5.45 21.70; -3.56 5.46 20.64; -1.79 3.66 20.22; -3.57 3.65 19.14; -3.60 5.43 17.96; -1.67 3.65 17.71; -1.73 5.42 16.63; -2.69 3.85 15.47; -1.77 7.26 38.32; -1.77 9.05 37.38; -3.57 9.05 36.44; -1.77 7.26 35.71; -3.57 7.26 34.73; -3.57 9.05 33.74; -1.77 7.26 33.12; -1.77 9.05 32.11; -3.57 9.05 31.09; -1.77 7.25 30.53; -3.57 7.25 29.51; -3.57 9.05 28.48; -1.77 7.25 27.93; -1.77 9.05 26.90; -3.57 9.05 25.87; -1.77 7.25 25.34; -3.57 7.25 24.30; -3.57 9.05 23.27; -1.77 7.25 22.74; -1.77 9.05 21.71; -3.56 9.04 20.67; -1.76 7.24 20.14; -3.56 7.23 19.12; -3.65 9.00 18.11; -1.81 7.26 17.57; -1.82 9.02 16.51; -3.57 9.79 15.76; -5.37 3.66 38.32; -5.37 5.46 37.38; 0.03 1.86 36.44; -5.37 3.66 35.71; 3.62 7.26 34.73; 0.03 1.86 33.74; -5.37 3.66 33.12; -5.37 5.46 32.11; 0.03 1.86 31.09; -5.37 3.66 30.53; 0.03 0.06 29.51; 0.03 1.86 28.48; -5.37 3.66 27.94; -5.37 5.46 26.90; 0.03 1.86 25.87; -5.37 3.66 25.34; 0.03 0.06 24.30; 0.03 1.86 23.26; -5.37 3.66 22.74; -5.38 5.46 21.69; 0.01 1.88 20.66; -5.38 3.68 20.16; -3.59 10.81 19.09; 0.02 1.82 18.06; -5.38 3.58 17.60; -5.46 5.40 16.70; 0.13 2.10 15.36; 1.83 3.66 38.32; 1.83 5.46 37.38; 0.03 5.46 36.44; 1.83 3.66 35.71; 0.03 3.66 34.73; 0.03 5.46 33.74; 1.83 3.66 33.12; 1.83 5.46 32.11; 0.03 5.46 31.09; -5.37 7.25 30.53; 0.03 3.66 29.51; 0.03 5.46 28.48; -5.37 7.25 27.93; 1.83 5.46 26.90; 0.03 5.46 25.87; -5.37 7.25 25.33; 0.02 3.66 24.31; 0.02 5.46 23.26; -5.37 7.25 22.74; 1.82 5.45 21.70; 0.03 5.42 20.65; -5.35 7.23 20.14; 0.00 3.66 19.13; 0.03 5.49 18.05; 1.76 3.66 17.52; 1.82 5.46 16.55; -0.08 5.19 15.38; 1.83 7.26 38.32; -1.77 1.86 37.38; -3.57 1.86 36.44; 1.83 7.26 35.71; 0.03 7.26 34.73; 0.03 9.05 33.74; 1.83 7.26 33.12; -1.77 1.86 32.11; -3.57 1.86 31.09; 1.83 7.25 30.53; 0.03 7.25 29.51; -3.57 1.86 28.48; 1.82 7.25 27.93; -1.77 1.86 26.90; -3.57 1.86 25.87; 1.83 7.25 25.33; 0.03 7.25 24.30; -3.57 1.86 23.27; 1.82 7.25 22.73; -1.77 1.87 21.72; -3.57 1.87 20.67; 1.81 7.24 20.13; 0.04 7.29 19.07; -3.56 1.91 18.10; 1.78 7.30 17.49; -1.83 1.95 16.49; -0.02 8.43 15.71; 0.09 7.94 6.00; -0.81 1.65 6.00; 1.89 7.04 7.97; -2.61 2.55 7.93; 0.07 7.96 9.94; -0.81 1.63 9.93; 1.88 7.01 11.83; -2.62 2.57 11.95; 0.17 7.96 13.89; -0.84 1.62 13.75; -1.71 4.34 6.00; 0.99 5.24 6.00; 0.09 3.44 7.97; -0.81 6.14 7.93; -1.72 4.33 9.92; 0.99 5.24 9.91; 0.10 3.44 11.82; -0.85 6.18 11.92; -1.54 4.35 13.88; 0.98 5.24 13.75; -3.51 9.74 6.00; -4.41 3.44 6.00; -1.71 8.84 7.97; -6.20 4.34 7.93; -3.47 9.73 9.94; -4.40 3.44 9.95; -1.68 8.88 11.99; -6.20 4.33 11.96; -3.69 9.60 13.89; -4.22 3.81 14.17; -5.31 6.14 6.00; -2.61 7.04 6.00; -3.50 5.24 7.97; -4.40 7.94 7.93; -5.29 6.13 9.92; -2.60 7.04 9.95; -3.52 5.21 11.90; -4.39 7.89 11.88; -5.54 6.20 13.89; -2.73 6.92 13.96"}, "notes_on_the_results": {"warnings": ["At the interface, 1 O of the film's atoms lost at least half of their bonds within it."]}, "run_times": ["structure search with the learned potential PET-MAD and D3 (175 atoms): 406 s on 16 vCPUs (AMD EPYC).", "r²SCAN+rVV10 relaxation of the stack in our DFT code (175 atoms): 493 s on 32 vCPUs (AMD EPYC).", "r²SCAN+rVV10 gating of the stack with frozen ions in our DFT code, 2 runs (175 atoms): 450 to 452 s each on 32 vCPUs (AMD EPYC).", "r²SCAN+rVV10 gating of the stack with relaxed ions in our DFT code (175 atoms): 1,346 s on 60 vCPUs (AMD EPYC).", "r²SCAN+rVV10 dielectric response of the bulk crystal in our DFT code (6 atoms): 16 s on 16 vCPUs (AMD EPYC)."]}